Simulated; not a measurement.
{"formula": "C9H14N4O4", "space_group": "P2_1", "property": "effective masses", "method": {"name": "r²SCAN+rVV10 without spin–orbit coupling or phonons, as the bare bands' conductivity masses, averaged over each edge's carriers at 300 K", "program": "The DFT code and BoltzTraP2 26.3.1"}, "notes": ["A carrier's mass is the harmonic mean over directions.", "The distance to the next band is the least at one k-point, among the states within 0.1 eV of the edge.", "A density-of-states mass gives the effective density of states at 300 K, and can lie under the conductivity mass where a band isn't parabolic.", "Values are capped at 50 mₑ. A heavier mass is only rough, and the interpolation's noise can make it far too light.", "Coordinates of k are in the reciprocal axes of the conventional cell.", "The remaining notes are on the crystal's structure and ground state.", "In a crystal of molecules, the gap in r²SCAN+rVV10 was typically 35 to 45% narrower than by G₀W₀ in our tests."], "caution": "Some of these results are doubtful; see the notes after them.", "values": {"electron_mass_mₑ": 12, "electron_masses_by_direction_mₑ": {"along b": 4.9, "at 4° from [101]": 30, "at 8° from [10−1]": "over 50"}, "electron_density_of_states_mass_mₑ": 8.4, "effective_density_of_conduction_states_at_300_K_per_cm3": 6.2e+20, "conduction_bottom_at": "Γ", "distance_to_the_next_conduction_band_eV": 0.1, "hole_mass_mₑ": 20, "hole_masses_by_direction_mₑ": {"along b": 17, "at 11° from [101]": 19, "at 8° from [10−1]": 27}, "hole_density_of_states_mass_mₑ": 14, "effective_density_of_valence_states_at_300_K_per_cm3": 1.4e+21, "valence_top_at": "near k = (0.26, 0, 0.11)", "distance_to_the_next_valence_band_eV": 0.0}, "structure": {"cell": {"a": 8.467, "b": 7.519, "c": 8.936, "beta": 118.41}, "sites": [["C", "2a", 0.0397, -0.0028, 0.2725], ["C", "2a", 0.0705, 0.0028, 0.1223], ["C", "2a", 0.0828, 0.5104, 0.0503], ["C", "2a", 0.1248, 0.0059, 0.8489], ["C", "2a", 0.3663, 0.3547, 0.6799], ["C", "2a", 0.3724, 0.5516, 0.6379], ["C", "2a", 0.4572, 0, 0.0607], ["C", "2a", 0.4409, 0.2324, 0.5946], ["C", "2a", 0.4392, 0.6428, 0.8095], ["H", "2a", 0.0128, 0.6246, 0.7109], ["H", "2a", 0.0627, 0.3979, 0.7479], ["H", "2a", 0.0434, 0.0115, 0.6001], ["H", "2a", 0.1639, 0.9651, 0.387], ["H", "2a", 0.1817, 0.5875, 0.4035], ["H", "2a", 0.2761, 0.0067, 0.7179], ["H", "2a", 0.2274, 0.3174, 0.6428], ["H", "2a", 0.3237, 0.6784, 0.8263], ["H", "2a", 0.353, 0.2398, 0.4566], ["H", "2a", 0.4256, 0.7788, 0.3786], ["H", "2a", 0.4306, 0.5355, 0.254], ["H", "2a", 0.4689, 0.0143, 0.9456], ["H", "2a", 0.4679, 0.5682, 0.5898], ["H", "2a", 0.4801, 0.2606, 0.1753], ["O", "2a", 0.2028, 0.6202, 0.5182], ["O", "2a", 0.2386, 0.5154, 0.0704], ["O", "2a", 0.4488, 0.0523, 0.6473], ["O", "2a", 0.4685, 0.336, 0.8623], ["N", "2a", 0.0459, 0.5125, 0.1817], ["N", "2a", 0.1544, -0.0011, 0.7152], ["N", "2a", 0.2334, 0.0018, 0.1465], ["N", "2a", 0.2631, 0.0043, 0.011]], "relaxed_in": "r²SCAN+rVV10", "starting_structure": "a measured one from the Crystallography Open Database"}, "ground_state": {"method": "r²SCAN+rVV10", "program": "dft", "energy_above_hull_meV_per_atom": 224, "magnetic_order": "none"}, "notes_on_the_results": {"notes": ["Electrons, whose edge lies at Γ: 4.89 mₑ along b, 30.4 at 4° from [101] and 65 at 8° from [10−1], with a harmonic mean of 11.9. Their density-of-states mass, with all bands and valleys, is 8.45 mₑ. At the edge's own wavevector, the next band lies 0.34 eV higher. Among the states within 0.1 eV of the edge, that vertical distance falls to about 0.10 eV.", "HSE06 puts the valence top at zone-boundary point k = (0.5, 0, 0), so the holes' masses may differ from these.", "The remaining notes are on the crystal's structure and ground state.", "Its volume ends 8% smaller than in the measured structure from which it began. The calculation leaves out thermal and zero-point expansion."], "on_the_method": {"known_error": "We have no test on crystals of molecules or on bands as narrow as its electrons' and holes', whose masses depend strongly on the functional, and whose real carriers often hop as small polarons."}}, "run_times": {"this_property": ["r²SCAN+rVV10 single point with band energies, 6 runs (62 atoms, 3×3×3 k-mesh): from 14 s (bands at 1 k-point) to 2.8 min (bands at 320 k-points) on 16 vCPUs (Intel Xeon), summing to 9.1 min.", "BoltzTraP2, band interpolation and Boltzmann transport (62 atoms, 9 bands, 404 irreducible k-points): 6 s on 4 vCPUs (AMD EPYC).", "Together these used 2.4 vCPU-hours."]}}